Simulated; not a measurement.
{"step": "SiH4* + I* → SiH3* + HI*", "face": "Mo(321)", "about": "Part of a network of reactions for the thermal atomic layer deposition of Mo on itself. The slab was cut from the crystal at rev-vdW-DF2's lattice (a = 3.149 Å), and is 8.2 Å thick, with its lowest 45% of atoms held. It has narrow (110) terraces, between close-packed steps. In rev-vdW-DF2's tests of this slab with Cl, CO and an adatom, a finer k-mesh than the energies' moved an energy of adsorption by up to 0.02 eV (0.9%), a wider cell (where the site was the same) by 0.010 eV (0.5%), and more held layers by 0.007 eV (0.4%), where the percentages are of those energies' mean size.", "method": "Plane-wave PAW DFT in our DFT code. rev-vdW-DF2 made the structures and vibrations, from starts that learned potentials proposed, and r²SCAN+rVV10, optB88-vdW and RPBE are single points on those structures. optB88-vdW is close kin to rev-vdW-DF2, so their agreement shows little, and RPBE has no dispersion, so it binds large fragments too weakly. A star marks what is adsorbed. Each fragment is alone in its cell on a clean face, where a film that grows is crowded and rough. Energies are electronic, with no zero-point energy unless they say so. The slab is Mo66, with its lowest 30 atoms held, in a cell of 1.11 nm² by 25 Å, with a dipole correction. Its k-mesh is 2×2 shifted for structures and 3×3 for energies, which are extrapolated from a Gaussian smearing of 0.2 eV. Each energy had a search for lower electronic states. rev-vdW-DF2's also tested for a magnet, and the other methods have spin only where it found one. Reactants and products are each at their lowest found, and apart, from runs that aren't among those timed here. For a metal complex that any cycle doses, a whole silane, H2, O2, O3 and N2O, that is only among the forms in which it lands from the gas.", "search": "The learned potential PET-MAD began 36 scans and 80 guesses with the bonds half made, and refined the lowest.", "known_errors": ["Against 9 binding energies of H, O and small molecules on Ru, Rh and Ir, derived from measurements, the mean absolute error was 0.33 eV (29% of the mean size) in rev-vdW-DF2, 0.49 (43%) in r²SCAN+rVV10, 0.33 (29%) in optB88-vdW and 0.29 (25%) in RPBE. In rev-vdW-DF2, all of them were too strong. RPBE's error is mostly that of NH₃ and two alkanes, which it binds too weakly or not at all. In rev-vdW-DF2, 7 differences between them of over 0.2 eV (0.61 on average) were 25% off, and 100% had the right sign. So rev-vdW-DF2 missed our pass mark (0.2 eV and 25%, with differences under 50% off and 85% right in sign). Trends between faces are barely tested. No measured case had a halogen, a precursor or a large ligand, or was on Mo or a compound.", "A random 162 steps were searched again on PET-MAD alone, about three times as hard and from another seed. In rev-vdW-DF2 its top was over 0.1 eV lower (about 14% of a typical barrier) in 24, and that much higher in 11. Only 10 of the lower ones were converged saddles that lead to the products, and those were at most 0.5 eV lower.", "As a test of the program alone, VASP made r²SCAN+rVV10 single points on the same structures for 1099 steps of smaller fragments without spin. Its barriers differed from our DFT code's by a mean 0.004 eV (0.6% of their mean size), and by at most 0.03."], "outcome": "Its barrier is unknown, which doesn't show that the step is slow. The search with the potential found no path from these reactants to these products.", "notes": ["SiH4* has no energy, as it relaxed to SiH2* + 2 H*."], "run_times": ["a search for a fragment's poses with the learned potential PET-MAD (71 atoms): 229 s on 16 vCPUs (AMD EPYC).", "a search for a step's saddles with the learned potential PET-MAD (72 atoms): 579 s on 16 vCPUs (AMD EPYC)."]}